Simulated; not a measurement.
{"material": "amorphous Hf₆₅Si₃₅ oxynitride with 50% N", "nominal_atomic_percent": {"Hf": 25.0, "N": 30.77, "O": 30.77, "Si": 13.46}, "how_its_cells_were_made": "The learned potential PET-MAD-S 1.6 cooled 6 melts of about 104 atoms (starting temperature 4300 to 4500 K) at 96 to 98 K/ps, with its pressure corrected to DFT's, to 45% of their starting temperature, and then to 300 K in a few ps. VASP, in r²SCAN+rVV10 without spin, then relaxed each glass's atoms and volume at 0 K. Springs kept the hot anions from pairing. So fast a quench leaves more disorder than a real glass has, and the composition may really crystallise or unmix.", "cell": "Number 3 of 6. One cell's values scatter about the glass's.", "atoms_in_the_cell": {"Hf": 26, "N": 32, "O": 32, "Si": 14}, "structure": {"method": "A learned potential's quench, last relaxed in r²SCAN+rVV10 by our DFT code.", "cubic_cell_side_angstrom": 10.757, "positions_angstrom": {"Hf": [[10.74, 2.3, 8.26], [9.54, 0.92, 2.88], [8.64, 4.52, 10.36], [5.28, 7.11, 8.26], [2.92, 1.55, 10.0], [7.72, 1.07, 9.73], [2.06, 9.79, 8.04], [5.27, 5.86, 4.03], [3.3, 3.94, 6.98], [7.88, 7.85, 4.29], [0.23, 10.69, 0.02], [2.11, 0.91, 5.19], [6.94, 2.44, 1.98], [5.69, 3.69, 9.34], [9.62, 0.13, 6.12], [3.78, 0.39, 2.23], [2.63, 4.84, 10.09], [2.87, 8.38, 0.49], [0.78, 9.14, 3.42], [4.88, 2.77, 4.49], [2.26, 6.02, 2.67], [9.71, 4.71, 3.17], [10.63, 7.82, 6.25], [3.72, 8.78, 4.97], [4.85, 0.76, 7.21], [6.47, 10.75, 4.55]], "N": [[6.01, 4.2, 2.69], [2.19, 5.47, 5.94], [5.05, 4.49, 5.71], [3.66, 2.16, 1.08], [6.29, 1.74, 5.66], [8.41, 10.66, 4.36], [1.73, 4.09, 1.61], [10.11, 9.79, 1.87], [2.79, 10.19, 3.76], [4.07, 0.09, 9.13], [5.97, 9.82, 6.55], [7.43, 8.45, 1.65], [6.27, 5.23, 8.14], [1.28, 0.64, 9.07], [8.02, 0.6, 1.33], [4.7, 9.51, 1.14], [8.41, 6.31, 2.93], [7.17, 2.94, 10.7], [6.79, 6.47, 5.41], [3.6, 2.14, 6.01], [7.07, 5.68, 0.46], [3.14, 10.32, 6.45], [5.73, 8.83, 3.8], [3.45, 5.72, 8.38], [3.7, 3.09, 8.89], [1.55, 7.65, 7.73], [7.21, 8.06, 8.6], [6.51, 2.06, 8.22], [9.85, 4.14, 1.13], [5.55, 1.22, 3.09], [4.29, 8.25, 9.64], [5.23, 6.78, 2.04]], "O": [[8.3, 10.51, 7.85], [9.7, 1.23, 9.79], [0.18, 9.68, 7.06], [10.28, 5.87, 6.39], [2.75, 6.39, 0.67], [4.64, 4.68, 0.18], [0.28, 1.66, 1.35], [8.96, 1.91, 6.85], [0.04, 3.9, 4.76], [1.56, 8.27, 5.12], [1.97, 8.06, 2.25], [9.94, 8.24, 4.34], [0.85, 5.85, 9.72], [0.56, 1.32, 6.48], [7.68, 3.96, 6.26], [4.02, 7.52, 6.67], [3.58, 4.4, 3.25], [2.22, 10.48, 0.77], [8.51, 8.61, 6.25], [0.25, 0.29, 4.23], [6.47, 10.32, 10.02], [9.41, 3.73, 8.78], [8.98, 9.46, 10.33], [3.56, 6.92, 4.09], [2.81, 2.06, 3.48], [8.62, 2.73, 3.1], [1.09, 8.62, 10.08], [1.12, 3.71, 7.28], [0.42, 6.03, 3.17], [9.9, 7.65, 8.56], [9.03, 6.97, 0.01], [1.16, 3.13, 10.07]], "Si": [[2.7, 6.58, 7.1], [6.54, 5.1, 6.43], [4.99, 9.75, 10.11], [7.38, 9.24, 7.34], [0.66, 7.3, 9.12], [0.48, 3.24, 0.85], [8.51, 9.73, 1.21], [5.7, 8.42, 2.11], [7.98, 6.8, 1.36], [0.63, 4.74, 6.02], [8.63, 8.02, 9.52], [5.69, 5.29, 1.32], [2.97, 3.17, 2.26], [7.39, 2.43, 6.77]]}}, "density": {"method": "The volume that VASP's r²SCAN+rVV10 gave after the learned potential's quench.", "known_error": "It was 4% from the measured density (root mean square) in 45 oxide glasses and dense films.", "g_per_cm3": 8.0}, "thermal_conductivity": {"method": "Calculated by the harmonic theory of Allen and Feldman, in r²SCAN+rVV10 without spin, by our plane-wave PAW DFT code. That relaxed the cell's atoms again at its volume, to 0.003 eV/Å, and found its force constants by perturbation theory, at 500 eV and Γ. They were interpolated to 4×4×4 wavevectors, with the long-ranged forces of the Born charges. A mode's diffusivity sums its couplings to the others by the heat flux, and we gave that sum's delta function a Gaussian's standard deviation of 1.3 meV, which is four spacings of the lower half of the modes. The modes have Bose–Einstein statistics, and the structure is frozen at every temperature. Anharmonicity, the long free paths of sound waves, any electrons' heat and a film's interfaces are left out.", "known_error": "It usually reads low, and it failed its check on films. For about 55 bulk oxide glasses at room temperature, it gave a median 0.8 of the measured value, and 0.65 to 1.1 for eight in ten. About a quarter of those were measured as diffusivities, which we multiplied by our own heat capacities. For 19 oxide and nitride films the median was 0.8 too, but that range was 0.5 to 1.6, and it predicted the changes between one laboratory's films no better than assuming none. In–Zn and In–Ga–Zn oxides read 0.45 to 0.75, and no oxide of Hf or Zr could be checked. Other temperatures are nearly unchecked, and the cold values can be much lower still, as Si₃N₄'s was at 100 K.", "cautions": ["Some of these results are doubtful; see the notes after them."], "at_300_k_w_per_m_k": 0.716, "along_x_y_and_z_at_300_k_w_per_m_k": [0.695, 0.726, 0.728], "by_temperature_w_per_m_k": {"100 K": 0.334, "150 K": 0.464, "200 K": 0.57, "250 K": 0.653, "300 K": 0.716, "400 K": 0.801, "500 K": 0.852, "600 K": 0.883}, "notes_on_the_results": {"cautions": ["In this cell, the Bragg reflections are near or over our limit for a glass, so there may be some crystalline order."]}}, "dielectric_response": {"method": "Perturbation theory in r²SCAN+rVV10 by our DFT code, on a shifted 2×2×2 mesh, with the ions' part from the harmonic modes at Γ. One soft mode can dominate that part in a cell.", "known_error": "These weren't themselves checked against measurements. In 356 oxide cells both constants were a median 2% above those of a method in VASP, whose static constant erred by about 25% against measured oxides. That one was 1.6 to 1.8 times too high for five of nine films with much La or Zr, and only 0.4 to 0.6 of the four highest measured constants, those of Nb₂O₅, SrTa₂O₆, LaLuO₃ and a bismuth borate.", "electronic_dielectric_constant": 5.18, "static_dielectric_constant": 18.9, "mean_born_charges_e": {"Hf": 4.88, "N": -2.99, "O": -2.47, "Si": 3.43}}, "run_times": ["r²SCAN+rVV10 relaxation, perturbation theory with a field and Allen–Feldman sums in our DFT code (104 atoms): 763 s on 16 vCPUs (AMD EPYC)."]}